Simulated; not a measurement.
{"formula": "Na3La9O3(BO3)8", "space_group": "P-62m", "property": "surface energy and band edges", "of": {"face": "(0 0 0 1)", "terminations": ["O3B, with 3 La at 0.20 Å beneath it as cut", "Na3O6B2, with O3B at 1.83 Å beneath it as cut"]}, "method": {"name": "r²SCAN on a slab", "program": "dft"}, "notes": ["The cut breaks 8.7 La–O (2.54 Å) and 4.4 Na–O (2.43 Å) bonds per nm², for the two new faces together.", "The slab's two sides differ, so its energy and stress are their means, and any pair of numbers is in the order of the terminations.", "The slab is bare and stoichiometric. A learned potential (PET-OMat) chose its cut.", "The remaining notes are on the crystal's structure and ground state.", "The gap in r²SCAN is typically 20 to 30% too narrow, by our tests."], "caution": "Some of these results are doubtful; see the notes after them.", "structure": {"cell": {"a": 8.901, "c": 8.697}, "sites": [["Na", "3f", 0.3342, 0, 0], ["La", "3g", 0.2832, 0, 0.5], ["La", "6i", 0.652, 0, 0.2331], ["B", "2c", "1/3", "2/3", 0], ["B", "2e", 0, 0, 0.2081], ["B", "4h", "1/3", "2/3", 0.3227], ["O", "3g", 0.7427, 0, 0.5], ["O", "6i", 0.1552, 0, 0.2106], ["O", "6j", 0.1833, 0.6781, 0], ["O", "12l", 0.1794, 0.5134, 0.3169]], "relaxed_in": "r²SCAN", "starting_structure": "a measured one from the Crystallography Open Database", "slab": {"atoms": 141, "thickness_A": 26.1, "surface_cell": {"a": 8.9, "b": 8.9, "gamma": 120.0}}}, "values": {"mean_surface_energy_J_per_m2": null, "ionisation_energy_eV": null, "electron_affinity_eV": null}, "ground_state": {"method": "r²SCAN", "program": "dft", "energy_above_hull_meV_per_atom": 0, "magnetic_order": "none"}, "notes_on_the_results": {"notes": ["As cut, the slab has an electric field inside, from a polar cut or from charge that passes between its sides, and it wasn't relaxed. Another termination of this face needn't have one. Such a field tilts a slab's levels, and makes its energy depend on its thickness. So its figures are unreliable, and none is given as a value."], "on_the_method": {"known_error": "None applies, since it gives no value."}}, "run_times": {"this_property": ["The learned potential PET-OMat, first guess at the structure, which DFT may not use (47 atoms): 15 s on 4 vCPUs (AMD EPYC).", "The learned potential PET-OMat, screening and relaxations of candidate slabs, 7 runs: from 9 s (at most 128 atoms) to 12 min (at most 200 atoms, 8 faces) on 16 vCPUs, summing to 29 min.", "r²SCAN relaxation in a fixed cell, 4 runs (cell with vacuum): from 85 s (94 atoms, 4 k-points, 8 steps) to 4.0 min (235 atoms, 2 k-points, 8 steps) on 16 vCPUs (Intel Xeon), summing to 10 min.", "r²SCAN single point, 16 runs: from 31 s (47 atoms, 42 k-points) to 20 min (235 atoms, 25 k-points, cell with vacuum) on 16 vCPUs (Intel Xeon), summing to 79 min.", "r²SCAN single point, 4 runs (47 atoms): from 41 s (3×3×3 k-mesh) to 83 s (30 k-points) on 4 vCPUs (Intel Xeon), summing to 4.3 min.", "r²SCAN single point with band energies, 2 runs (cell with vacuum): 5.3 min (141 atoms, 9 k-points, bands at 20 k-points) and 18 min (235 atoms, 6 k-points, bands at 14 k-points) on 16 vCPUs (Intel Xeon).", "r²SCAN single point with band energies (47 atoms, 3×3×3 k-mesh, bands at 1 k-point): 43 s on 4 vCPUs (Intel Xeon).", "HSE06 single point, 3 runs: from 67 s (47 atoms, 3×3×3 k-mesh) to 12 min (141 atoms, 2 k-points, cell with vacuum) on 16 vCPUs (Intel Xeon), summing to 17 min.", "Together these used 42 vCPU-hours.", "These runs were for 5 cuts of its faces together."]}}